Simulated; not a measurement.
{"material": "Ti₃Pt on AlGaSb₂(110)", "family": "metallic compounds on III–V and II–VI semiconductors", "design": {"semiconductor": "AlGaSb2", "face": "(110)", "contact": "Ti3Pt"}, "name": "Ti₃Pt on AlGaSb₂(110)", "semiconductor": "AlGaSb2", "semiconductor_face": "(110)", "contact": "Ti3Pt", "contact_structure": "relaxed from COD 1523943", "contact_space_group": "Pm-3n", "spin": "none, so any magnetic order is left out", "terminating_element": null, "segregated_element": null, "method": "Periodic cells of alternating semiconductor and contact, each with two interfaces and its own orientation of the contact, which takes the strain. The learned potential PET-MAD chose each cell's endings and arrangement. Our DFT code then relaxed all but the semiconductor's middle in r²SCAN (PAW, 480 eV). A barrier joins r²SCAN's Fermi level to the bulk's HSE06 band edges through the electrostatic potential in that middle, with spin–orbit coupling in the valence edge. It and the interface energy are means of the cell's two interfaces. The interface energy is against the bulk semiconductor and the strained contact, whose strain energy is the learned potential's, at the chemical potentials given, which are in the middle of any range that is left free, and against the pure element for any added atoms. That with no reservoir has each cell at the potentials that favour it least, of those that the two crystals allow with the difference between the two mixed elements held as given. A relaxation has settled once its forces are under 0.12 eV/Å and the next step promises under 0.03 eV, or once they are under 0.35 eV/Å and two steps have gained under 0.03 eV.", "check_against_measurements": {"summary": "This method failed its comparison with measurements on such contacts. Against 47 published barriers of cleanly laid contacts on III–V crystals, nearly all pure metals and two on an antimony-covered face, it was 0.30 eV off (root mean square), and 0.19 eV too low on average. The difference between two contacts on one crystal was 0.22 eV off, which is worse than the 0.17 eV of predicting none, though the difference between two semiconductors under one metal did beat that. These compounds, the ordered alloys and interface energies are unchecked. So these values are this method's, and aren't known to be a real contact's.", "properties": {}}, "notes": ["with one cell, the barrier is that of the arrangement found, and another search could give a different one", "every interface is clean and at 0 K; the search lets the outer 3 to 4 Å of each crystal mix, which for a reactive metal can take up most or all of the contact, as that may be only 11 Å thick", "the search is short and can miss the lowest arrangement, and the barriers have no image lowering or band bending", "the k-mesh is shifted to leave out the zone's centre, so states at a band's very edge aren't sampled; a negative barrier means that the Fermi level lies in the band, and its size is rough", "VASP supplied the band edges' small steps from the k-mesh to the true extrema, and the spin–orbit shift", "the two mixed elements' chemical potentials differ as the energies of formation of AlSb and GaSb do, or as nearly as the contact allows", "AlGaSb₂ is an ordered crystal, which stands for the alloy with equal parts", "a parent compound's calculated gap is 0.2 to 0.4 eV too narrow, so this crystal's is probably narrower than the real alloy's"], "electron_barrier_eV": 0.43, "hole_barrier_eV": 0.42, "hse06_band_gap_eV": 0.85, "interface_energy_J_per_m2": 0.34, "interface_energy_with_no_reservoir_J_per_m2": 0.93, "values_are": "means over the cells", "cells_without_a_result": 0, "barrier_standard_error_eV": 0.14, "barrier_standard_error_is": "from the 0.14 eV by which such a contact's cells usually scatter", "chemical_potentials_against_the_elements_eV": {"Al": -0.3, "Ga": -0.23, "Sb": -0.23, "Ti": -0.47, "Pt": -1.4}, "cells": [{"contact_face": "(110)", "contact_strains_percent": [0.2, 0.0], "area_angstrom2": 107.2, "formula": "Al28Ga25Pt30Sb53Ti73", "electron_barrier_eV": 0.43, "hole_barrier_eV": 0.42, "interface_energy_J_per_m2": 0.34, "k_mesh": [4, 2, 1], "largest_force_eV_per_angstrom": 0.069, "relaxation_settled": true, "thickest_mixed_layer_angstrom": 0.2, "contact_atoms": 103, "contact_atoms_over_3.6_angstrom_from_the_semiconductors": 66, "structure_from_the_learned_potential": {"lattice_angstrom": [[8.716, 0.0, 0.0], [0.0, 12.304, 0.0], [0.287, 6.008, 43.485]], "species": ["Ti", "Ti", "Ti", "Ti", "Ti", "Ti", "Ti", "Ti", "Ti", "Ti", "Ti", "Ti", "Ti", "Ti", "Ti", "Ti", "Ti", "Ti", "Pt", "Pt", "Pt", "Pt", "Pt", "Pt", "Al", "Sb", "Sb", "Al", "Sb", "Al", "Al", "Sb", "Sb", "Sb", "Sb", "Ga", "Ga", "Sb", "Sb", "Ga", "Ga", "Sb", "Al", "Al", "Al", "Sb", "Sb", "Sb", "Al", "Sb", "Ga", "Sb", "Sb", "Ga", "Ga", "Sb", "Ga", "Sb", "Al", "Sb", "Al", "Sb", "Al", "Sb", "Al", "Ga", "Sb", "Ga", "Sb", "Ga", "Sb", "Ga", "Sb", "Sb", "Al", "Sb", "Al", "Sb", "Al", "Sb", "Al", "Ga", "Sb", "Ga", "Sb", "Ga", "Sb", "Ga", "Sb", "Sb", "Al", "Sb", "Al", "Sb", "Al", "Sb", "Al", "Ga", "Sb", "Ga", "Sb", "Ga", "Sb", "Ga", "Sb", "Sb", "Al", "Sb", "Sb", "Al", "Al", "Al", "Sb", "Ga", "Sb", "Ga", "Ga", "Sb", "Sb", "Sb", "Ga", "Sb", "Sb", "Al", "Al", "Sb", "Sb", "Ti", "Ga", "Al", "Al", "Pt", "Pt", "Pt", "Pt", "Pt", "Pt", "Ti", "Ti", "Ti", "Ti", "Ti", "Ti", "Ti", "Ti", "Ti", "Ti", "Ti", "Ti", "Ti", "Ti", "Ti", "Ti", "Ti", "Ti", "Pt", "Pt", "Pt", "Pt", "Pt", "Pt", "Ti", "Ti", "Ti", "Ti", "Ti", "Ti", "Ti", "Ti", "Ti", "Ti", "Ti", "Ti", "Ti", "Ti", "Ti", "Ti", "Ti", "Ti", "Pt", "Pt", "Pt", "Pt", "Pt", "Pt", "Ti", "Ti", "Ti", "Ti", "Ti", "Ti", "Ti", "Ti", "Ti", "Ti", "Ti", "Ti", "Ti", "Ti", "Ti", "Ti", "Ti", "Ti", "Pt", "Pt", "Pt", "Pt", "Pt", "Pt"], "cartesian_positions_angstrom": [[5.946, 7.314, -18.524], [3.106, 2.202, -18.476], [0.087, 6.227, -18.466], [5.944, 10.469, -18.443], [3.077, 11.448, -18.421], [0.195, 3.24, -18.419], [3.048, 6.832, -17.647], [6.02, 2.716, -17.593], [4.537, 4.775, -17.571], [1.559, 8.827, -17.494], [7.458, 0.717, -17.407], [0.132, 10.909, -17.419], [7.36, 8.312, -16.77], [1.701, 1.131, -16.66], [4.447, 9.425, -16.612], [1.723, 4.338, -16.517], [4.578, 0.239, -16.479], [7.234, 5.212, -16.349], [0.802, 6.757, -15.96], [5.148, 6.962, -15.918], [2.334, 10.891, -15.867], [3.802, 2.71, -15.868], [6.647, 10.824, -15.822], [8.313, 2.701, -15.793], [2.899, 7.758, -14.899], [0.306, 9.258, -14.763], [8.658, 0.108, -14.735], [6.08, 2.412, -14.737], [4.73, 4.834, -14.402], [6.029, 8.691, -14.29], [1.906, 2.675, -14.248], [0.212, 4.839, -14.078], [4.423, 10.95, -14.076], [2.334, 7.651, -12.159], [6.417, 1.713, -12.071], [8.603, 0.222, -11.952], [4.393, 6.008, -11.905], [6.527, 7.624, -11.903], [2.146, 1.595, -11.847], [0.09, 6.242, -11.815], [4.346, 0.097, -11.815], [8.723, 10.743, -9.951], [2.229, 9.225, -9.959], [6.537, 9.232, -9.801], [6.53, 3.104, -9.795], [4.375, 10.772, -9.75], [8.71, 4.634, -9.726], [4.352, 4.582, -9.701], [2.159, 3.114, -9.69], [2.164, 7.748, -7.694], [0.006, 12.242, -7.682], [6.568, 1.521, -7.648], [6.542, 7.709, -7.62], [4.34, 6.206, -7.595], [4.37, 12.321, -7.593], [2.167, 1.502, -7.596], [8.721, 6.188, -7.585], [8.716, 10.772, -5.448], [6.537, 9.228, -5.448], [8.716, 4.62, -5.448], [6.537, 3.076, -5.448], [4.358, 10.772, -5.448], [2.179, 9.228, -5.448], [4.358, 4.62, -5.448], [2.179, 3.076, -5.448], [8.716, 0.0, -3.269], [6.537, 7.684, -3.269], [8.716, 6.152, -3.269], [6.537, 1.532, -3.269], [4.358, 0.0, -3.269], [2.179, 7.684, -3.269], [4.358, 6.152, -3.269], [2.179, 1.532, -3.269], [8.716, 10.772, -1.09], [6.537, 9.228, -1.09], [8.716, 4.62, -1.09], [6.537, 3.076, -1.09], [4.358, 10.772, -1.09], [2.179, 9.228, -1.09], [4.358, 4.62, -1.09], [2.179, 3.076, -1.09], [8.716, 0.0, 1.09], [6.537, 7.684, 1.09], [8.716, 6.152, 1.09], [6.537, 1.532, 1.09], [4.358, 0.0, 1.09], [2.179, 7.684, 1.09], [4.358, 6.152, 1.09], [2.179, 1.532, 1.09], [8.716, 10.772, 3.269], [6.537, 9.228, 3.269], [8.716, 4.62, 3.269], [6.537, 3.076, 3.269], [4.358, 10.772, 3.269], [2.179, 9.228, 3.269], [4.358, 4.62, 3.269], [2.179, 3.076, 3.269], [8.716, 0.0, 5.448], [6.537, 7.684, 5.448], [8.716, 6.152, 5.448], [6.537, 1.532, 5.448], [4.358, 0.0, 5.448], [2.179, 7.684, 5.448], [4.358, 6.152, 5.448], [2.179, 1.532, 5.448], [0.025, 4.523, 7.527], [6.589, 9.305, 7.531], [4.366, 10.746, 7.581], [4.354, 4.548, 7.613], [6.542, 3.058, 7.644], [2.182, 2.997, 7.643], [2.128, 9.281, 7.658], [8.689, 10.871, 7.74], [0.136, 6.166, 9.538], [6.672, 7.68, 9.6], [4.459, 6.235, 9.642], [4.389, 0.089, 9.642], [2.055, 1.375, 9.763], [2.268, 7.678, 9.838], [6.375, 1.844, 10.031], [8.438, 12.241, 10.156], [4.784, 10.904, 11.864], [0.34, 4.87, 11.907], [6.491, 8.692, 12.027], [1.979, 2.543, 12.101], [4.763, 5.836, 12.397], [1.634, 10.378, 12.463], [4.964, 2.925, 12.501], [7.772, 11.46, 12.566], [1.973, 7.532, 12.59], [7.543, 1.911, 12.697], [4.208, 8.649, 13.521], [2.64, 4.549, 13.536], [6.942, 4.45, 13.567], [8.404, 8.716, 13.595], [5.541, 0.544, 13.619], [1.08, 0.713, 13.627], [3.376, 11.316, 14.354], [6.283, 7.091, 14.387], [0.424, 3.186, 14.407], [6.265, 10.226, 14.4], [0.431, 6.26, 14.391], [3.383, 2.052, 14.442], [3.338, 6.675, 15.104], [1.943, 8.769, 15.165], [4.788, 4.58, 15.217], [0.462, 10.809, 15.225], [7.682, 0.501, 15.282], [6.241, 2.541, 15.304], [4.798, 9.204, 16.176], [1.925, 1.054, 16.199], [7.681, 5.151, 16.199], [1.887, 4.185, 16.2], [7.725, 8.212, 16.219], [4.804, 12.261, 16.249], [2.629, 10.778, 17.033], [5.529, 6.663, 17.03], [8.443, 2.586, 17.054], [6.989, 10.758, 17.052], [1.181, 6.699, 17.028], [4.086, 2.577, 17.073], [0.445, 12.312, 17.934], [3.343, 8.194, 17.884], [6.26, 4.113, 17.959], [0.469, 9.247, 17.93], [3.375, 5.149, 17.912], [6.253, 1.022, 17.977], [6.255, 8.713, 18.843], [0.456, 4.642, 18.844], [3.341, 0.516, 18.856], [7.717, 6.682, 18.856], [1.901, 2.585, 18.836], [4.8, 10.752, 18.858], [7.714, 11.274, 19.716], [1.914, 7.19, 19.713], [4.8, 3.092, 19.72], [1.903, 10.255, 19.711], [4.804, 6.17, 19.724], [7.729, 2.063, 19.716], [8.446, 8.721, 20.614], [2.631, 4.635, 20.611], [5.535, 0.522, 20.61], [4.081, 8.716, 20.606], [6.989, 4.631, 20.62], [1.174, 0.52, 20.603], [6.27, 10.254, 21.516], [0.445, 6.157, 21.513], [3.351, 2.077, 21.502], [6.271, 7.172, 21.528], [0.447, 3.103, 21.503], [3.343, 11.281, 21.514], [3.345, 6.664, 22.386], [6.265, 2.598, 22.367], [0.448, 10.762, 22.389], [4.801, 4.63, 22.396], [7.716, 0.53, 22.359], [1.897, 8.71, 22.384], [4.801, 9.235, 23.263], [7.738, 5.14, 23.327], [1.878, 1.046, 23.241], [7.741, 8.188, 23.303], [1.882, 4.106, 23.298], [4.811, 12.323, 23.247], [5.548, 6.682, 24.21], [8.429, 2.571, 24.171], [2.618, 10.771, 24.187], [1.186, 6.666, 24.211], [4.062, 2.596, 24.172], [6.993, 10.766, 24.195]]}, "structure_relaxed_in_r2scan": {"lattice_angstrom": [[8.716, 0.0, 0.0], [0.0, 12.304, 0.0], [0.291, 5.984, 43.441]], "species": ["Ti", "Ti", "Ti", "Ti", "Ti", "Ti", "Ti", "Ti", "Ti", "Ti", "Ti", "Ti", "Ti", "Ti", "Ti", "Ti", "Ti", "Ti", "Pt", "Pt", "Pt", "Pt", "Pt", "Pt", "Al", "Sb", "Sb", "Al", "Sb", "Al", "Al", "Sb", "Sb", "Sb", "Sb", "Ga", "Ga", "Sb", "Sb", "Ga", "Ga", "Sb", "Al", "Al", "Al", "Sb", "Sb", "Sb", "Al", "Sb", "Ga", "Sb", "Sb", "Ga", "Ga", "Sb", "Ga", "Sb", "Al", "Sb", "Al", "Sb", "Al", "Sb", "Al", "Ga", "Sb", "Ga", "Sb", "Ga", "Sb", "Ga", "Sb", "Sb", "Al", "Sb", "Al", "Sb", "Al", "Sb", "Al", "Ga", "Sb", "Ga", "Sb", "Ga", "Sb", "Ga", "Sb", "Sb", "Al", "Sb", "Al", "Sb", "Al", "Sb", "Al", "Ga", "Sb", "Ga", "Sb", "Ga", "Sb", "Ga", "Sb", "Sb", "Al", "Sb", "Sb", "Al", "Al", "Al", "Sb", "Ga", "Sb", "Ga", "Ga", "Sb", "Sb", "Sb", "Ga", "Sb", "Sb", "Al", "Al", "Sb", "Sb", "Ti", "Ga", "Al", "Al", "Pt", "Pt", "Pt", "Pt", "Pt", "Pt", "Ti", "Ti", "Ti", "Ti", "Ti", "Ti", "Ti", "Ti", "Ti", "Ti", "Ti", "Ti", "Ti", "Ti", "Ti", "Ti", "Ti", "Ti", "Pt", "Pt", "Pt", "Pt", "Pt", "Pt", "Ti", "Ti", "Ti", "Ti", "Ti", "Ti", "Ti", "Ti", "Ti", "Ti", "Ti", "Ti", "Ti", "Ti", "Ti", "Ti", "Ti", "Ti", "Pt", "Pt", "Pt", "Pt", "Pt", "Pt", "Ti", "Ti", "Ti", "Ti", "Ti", "Ti", "Ti", "Ti", "Ti", "Ti", "Ti", "Ti", "Ti", "Ti", "Ti", "Ti", "Ti", "Ti", "Pt", "Pt", "Pt", "Pt", "Pt", "Pt"], "cartesian_positions_angstrom": [[5.968, 7.374, -18.506], [3.078, 2.221, -18.453], [0.05, 6.252, -18.434], [5.931, 10.45, -18.41], [3.104, 11.504, -18.419], [0.237, 3.267, -18.391], [3.018, 6.859, -17.687], [6.02, 2.745, -17.617], [4.546, 4.824, -17.58], [1.559, 8.841, -17.495], [7.44, 0.722, -17.42], [0.131, 10.926, -17.447], [7.336, 8.335, -16.727], [1.718, 1.173, -16.626], [4.397, 9.409, -16.592], [1.773, 4.367, -16.478], [4.572, 0.25, -16.454], [7.24, 5.199, -16.326], [0.744, 6.74, -15.966], [5.181, 6.968, -15.924], [2.349, 10.957, -15.882], [3.806, 2.699, -15.867], [6.634, 10.862, -15.829], [8.35, 2.728, -15.807], [2.878, 7.66, -14.945], [0.315, 9.274, -14.785], [8.674, 0.108, -14.759], [6.112, 2.337, -14.789], [4.81, 4.814, -14.411], [5.969, 8.723, -14.273], [1.935, 2.703, -14.227], [0.232, 4.831, -14.062], [4.423, 10.964, -14.066], [2.338, 7.627, -12.187], [6.406, 1.716, -12.094], [8.595, 0.211, -11.977], [4.399, 5.968, -11.932], [6.519, 7.614, -11.922], [2.147, 1.576, -11.854], [0.087, 6.244, -11.815], [4.356, 0.083, -11.815], [8.711, 10.736, -9.958], [2.212, 9.2, -9.969], [6.523, 9.215, -9.806], [6.529, 3.09, -9.801], [4.359, 10.761, -9.753], [8.703, 4.634, -9.729], [4.349, 4.579, -9.703], [2.156, 3.102, -9.702], [2.161, 7.73, -7.686], [0.003, 12.234, -7.69], [6.564, 1.506, -7.644], [6.538, 7.696, -7.613], [4.34, 6.197, -7.602], [4.361, 12.314, -7.602], [2.158, 1.495, -7.592], [8.717, 6.18, -7.587], [8.716, 10.772, -5.448], [6.537, 9.228, -5.448], [8.716, 4.62, -5.448], [6.537, 3.076, -5.448], [4.358, 10.772, -5.448], [2.179, 9.228, -5.448], [4.358, 4.62, -5.448], [2.179, 3.076, -5.448], [8.716, 0.0, -3.269], [6.537, 7.684, -3.269], [8.716, 6.152, -3.269], [6.537, 1.532, -3.269], [4.358, 0.0, -3.269], [2.179, 7.684, -3.269], [4.358, 6.152, -3.269], [2.179, 1.532, -3.269], [8.716, 10.772, -1.09], [6.537, 9.228, -1.09], [8.716, 4.62, -1.09], [6.537, 3.076, -1.09], [4.358, 10.772, -1.09], [2.179, 9.228, -1.09], [4.358, 4.62, -1.09], [2.179, 3.076, -1.09], [8.716, 0.0, 1.09], [6.537, 7.684, 1.09], [8.716, 6.152, 1.09], [6.537, 1.532, 1.09], [4.358, 0.0, 1.09], [2.179, 7.684, 1.09], [4.358, 6.152, 1.09], [2.179, 1.532, 1.09], [8.716, 10.772, 3.269], [6.537, 9.228, 3.269], [8.716, 4.62, 3.269], [6.537, 3.076, 3.269], [4.358, 10.772, 3.269], [2.179, 9.228, 3.269], [4.358, 4.62, 3.269], [2.179, 3.076, 3.269], [8.716, 0.0, 5.448], [6.537, 7.684, 5.448], [8.716, 6.152, 5.448], [6.537, 1.532, 5.448], [4.358, 0.0, 5.448], [2.179, 7.684, 5.448], [4.358, 6.152, 5.448], [2.179, 1.532, 5.448], [0.019, 4.532, 7.533], [6.588, 9.302, 7.535], [4.369, 10.766, 7.59], [4.353, 4.56, 7.616], [6.537, 3.053, 7.655], [2.18, 3.001, 7.647], [2.133, 9.286, 7.659], [8.684, 10.88, 7.73], [0.135, 6.156, 9.56], [6.66, 7.665, 9.599], [4.437, 6.236, 9.656], [4.366, 0.107, 9.663], [2.023, 1.373, 9.756], [2.249, 7.699, 9.852], [6.361, 1.868, 10.062], [8.412, 12.228, 10.166], [4.801, 10.892, 11.851], [0.343, 4.895, 11.93], [6.506, 8.754, 11.989], [1.946, 2.548, 12.092], [4.718, 5.879, 12.415], [1.621, 10.34, 12.48], [4.976, 3.007, 12.527], [7.797, 11.494, 12.617], [1.996, 7.505, 12.612], [7.52, 1.888, 12.739], [4.191, 8.679, 13.525], [2.648, 4.525, 13.556], [6.955, 4.486, 13.59], [8.378, 8.679, 13.619], [5.484, 0.531, 13.647], [1.14, 0.708, 13.64], [3.341, 11.314, 14.353], [6.298, 7.124, 14.339], [0.39, 3.152, 14.397], [6.292, 10.251, 14.408], [0.47, 6.271, 14.4], [3.419, 2.067, 14.433], [3.339, 6.678, 15.174], [1.932, 8.762, 15.199], [4.786, 4.59, 15.255], [0.464, 10.815, 15.259], [7.692, 0.52, 15.318], [6.24, 2.549, 15.313], [4.83, 9.223, 16.159], [1.949, 1.076, 16.177], [7.695, 5.16, 16.187], [1.862, 4.169, 16.193], [7.69, 8.195, 16.211], [4.793, 12.275, 16.226], [2.635, 10.781, 17.02], [5.528, 6.663, 17.018], [8.447, 2.589, 17.057], [6.991, 10.769, 17.051], [1.179, 6.703, 17.022], [4.092, 2.585, 17.073], [0.467, 12.323, 17.915], [3.356, 8.22, 17.882], [6.266, 4.116, 17.957], [0.455, 9.25, 17.924], [3.36, 5.142, 17.906], [6.259, 1.025, 17.958], [6.256, 8.717, 18.835], [0.45, 4.655, 18.843], [3.361, 0.516, 18.848], [7.724, 6.697, 18.841], [1.91, 2.585, 18.833], [4.808, 10.758, 18.849], [7.72, 11.274, 19.71], [1.913, 7.206, 19.69], [4.812, 3.092, 19.71], [1.904, 10.268, 19.697], [4.796, 6.168, 19.696], [7.733, 2.063, 19.698], [8.445, 8.72, 20.604], [2.622, 4.638, 20.594], [5.541, 0.521, 20.6], [4.078, 8.716, 20.594], [6.993, 4.641, 20.609], [1.178, 0.521, 20.589], [6.277, 10.257, 21.53], [0.449, 6.156, 21.503], [3.359, 2.095, 21.48], [6.274, 7.174, 21.51], [0.446, 3.102, 21.479], [3.341, 11.283, 21.513], [3.352, 6.665, 22.356], [6.268, 2.608, 22.344], [0.452, 10.758, 22.37], [4.808, 4.646, 22.373], [7.723, 0.53, 22.335], [1.894, 8.702, 22.359], [4.792, 9.224, 23.243], [7.727, 5.137, 23.308], [1.862, 1.042, 23.229], [7.747, 8.198, 23.286], [1.902, 4.116, 23.27], [4.824, 12.342, 23.219], [5.552, 6.678, 24.176], [8.428, 2.571, 24.136], [2.615, 10.775, 24.145], [1.193, 6.668, 24.18], [4.06, 2.601, 24.13], [7.003, 10.767, 24.162]]}}], "notes_on_the_results": {"notes": ["the search could add or remove atoms at the chemical potentials given, as if from a reservoir, and the interface energy includes what that gained; had the two crystals been their only source, with pure elements left over or the alloy's proportions shifted, the same cells would give 0.93 J/m², or less if those elements reacted in turn"]}, "run_times": ["structure search with the learned potential PET-MAD, 2 runs (146 to 209 atoms): 732 to 1,132 s each on 16 vCPUs (AMD EPYC, Intel Xeon).", "r²SCAN relaxation in our DFT code (209 atoms): 313 s on 60 vCPUs (Intel Xeon).", "r²SCAN single point in our DFT code (209 atoms): 759 s on 60 vCPUs (Intel Xeon)."]}